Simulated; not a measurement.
{"material": "amorphous SiO₂/largely crystalline HfO₂ with an oxide layer of 75% Ba and 25% Rb", "family": "dipole layers between amorphous silica and largely crystalline hafnia", "design": {"dopant": "Ba", "codopant": "Rb", "share": 25}, "added_cations_1e14_per_cm2": {"Ba": 5.44, "Rb": 1.81}, "method": "Learned potentials made this structure. NEP89 quenched the two films, and PET-MAD relaxed them, and then, with every mass set to 25 u, melted the middle of the stack at 5000 K, held it at 3200 K for 4.5 ps, cooled it to 1400 K in 9 ps and then to 100 K, and relaxed it. r²SCAN at 500 eV (PAW, Γ point, dipole correction) then relaxed it for up to 12 steps, towards 0.12 eV/Å. Atoms tagged 0 stayed where the potentials put them, and those tagged 2 moved as one body. The undoped stacks' and crystalline oxides' values were calculated beforehand in the DFT code, with the same PAW files. A threshold shift is the vacuum step of a blank, which is the same stack with a layer of HfO₂, less this stack's.", "check_against_measurements": "This method missed its check: for six elements, differences between mean shifts were 0.32 V off, where 0.25 was allowed and predicting no change gives 0.44. That supports a large change's direction, and not its size. The other quantities are unchecked. No measured shift was compared for Ba. No measured shift was compared for Rb.", "limits": "There is no silicon channel, gate metal or fixed charge, and the layer was put at the interface by hand. The potentials have no explicit long-range electrostatics. PET-MAD's energies favour large dipoles more than r²SCAN's do, so it probably exaggerates differences between layers. The slab's free faces can set its gap. The melt's height is fixed by an assumed volume for each oxide, which the added thickness mostly repeats.", "note": "This is one small glass. Its step scatters from glass to glass by 0.6 to 1.2 V, depending on the layer, so only the mean of many is a prediction. A state's shares are as the DFT code divides it among the atoms, and another division would give other shares.", "zero_of_the_shifts": "The blank only adds HfO₂ to HfO₂, which should shift nothing, yet its vacuum step lies 0.26 ± 0.05 V from that of the stack with no layer, for an unknown cause. So the zero of these shifts is unsure by about that much, and those from the blank were mostly more negative than the measured ones.", "threshold_shift_of_all_cells_V": {"mean": -1.419, "standard_error": 0.091, "cells": 123, "mean_from_the_stack_with_no_layer": -1.155}, "r2SCAN": {"vacuum_step_hafnia_less_silica_eV": -0.063, "slab_gap_eV": 3.2, "highest_filled_state_shares": {"Si": 0.0, "O": 0.92, "Hf": 0.04, "Ba": 0.04, "Rb": 0.0}, "lowest_empty_state_shares": {"Si": 0.19, "O": 0.57, "Hf": 0.01, "Ba": 0.15, "Rb": 0.09}, "threshold_shift_V": -1.732, "largest_force_left_eV_per_angstrom": 0.274, "dopants": {"Ba": {"effective_coordination_number": 5.31, "oxygen_bond_angstrom": 2.69, "share_of_its_oxygens_on_Si": 0.48, "share_of_its_oxygens_on_Hf": 0.55}, "Rb": {"effective_coordination_number": 4.55, "oxygen_bond_angstrom": 2.886, "share_of_its_oxygens_on_Si": 0.5, "share_of_its_oxygens_on_Hf": 0.5}}, "Si_O_Si_bridges": 45, "oxygens_on_one_Si": 6, "O_O_bonds": 0}, "structure_from_the_learned_potentials": {"cell_angstrom": [10.5, 10.5, 30.0], "elements": "Si O O Si O O Si O O O O O O O O O O O Si Si O Si O O O O Si Si O O Si O O Si Si O Si O Si Si O O O O Si Si O O O O O O O Si Si O O O Si Si Si O O Si O O O Si O O O Si O O O O Hf O O O O Hf O O O O Hf O O O O O O Hf O Hf O O Hf O O O O Hf Hf Hf Hf Hf O Hf Hf Hf Hf O Hf Hf Hf O Hf O O O O Hf O Hf O O O O O O O O O O Hf O O Hf O Hf O O O Ba Ba O Ba O O Ba Rb Ba O O Rb O Ba", "tags": "001001101000110110010000100110111011001001111000011011011100100101110101111211211112112222121222212212221121211121221122111221112212122211222112111111111111111", "positions_angstrom": [[9.808, 4.388, 6.272], [6.827, 3.411, 8.066], [10.094, 6.154, 12.156], [0.954, 9.727, 6.719], [6.502, 7.398, 5.723], [3.433, 8.512, 9.4], [3.047, 4.518, 9.477], [2.878, 5.903, 8.628], [10.021, 8.452, 10.556], [0.759, 0.532, 5.733], [5.803, 4.938, 6.275], [9.678, 7.114, 7.727], [5.215, 6.858, 10.005], [3.288, 9.769, 11.752], [9.866, 4.404, 7.886], [0.992, 0.122, 10.608], [0.347, 3.642, 12.832], [4.779, 7.23, 7.56], [6.358, 0.833, 6.707], [10.022, 10.032, 11.004], [8.28, 4.0, 5.877], [10.03, 7.358, 6.164], [0.396, 3.266, 5.779], [7.738, 0.859, 7.606], [6.495, 4.619, 10.292], [0.888, 8.255, 6.038], [6.811, 3.658, 6.469], [0.273, 7.095, 10.988], [2.446, 8.584, 13.915], [4.859, 0.7, 7.423], [0.101, 4.56, 9.326], [3.888, 6.903, 12.659], [6.294, 7.986, 19.858], [3.263, 0.778, 7.858], [5.86, 3.35, 9.389], [3.522, 4.861, 10.994], [3.914, 7.117, 8.903], [10.159, 9.804, 7.741], [6.942, 5.437, 13.295], [6.037, 6.415, 6.918], [4.265, 3.652, 8.884], [2.819, 4.326, 13.327], [5.953, 1.956, 10.132], [1.566, 3.826, 9.408], [3.937, 5.238, 12.508], [0.844, 1.93, 6.584], [7.196, 6.24, 8.077], [6.655, 10.052, 5.726], [10.175, 5.834, 5.597], [2.408, 1.909, 11.938], [0.376, 6.111, 9.718], [2.39, 1.992, 7.147], [1.705, 7.552, 11.523], [2.481, 0.545, 10.984], [7.415, 8.677, 6.12], [9.613, 10.27, 12.502], [9.634, 4.033, 10.557], [3.25, 0.857, 9.531], [9.21, 0.554, 8.253], [8.287, 7.394, 8.495], [1.859, 2.938, 13.136], [6.299, 2.237, 5.862], [8.869, 8.301, 5.476], [2.836, 8.236, 12.428], [10.222, 1.77, 7.784], [7.91, 7.221, 10.061], [8.233, 4.422, 12.849], [6.611, 6.226, 10.509], [7.6, 8.695, 7.763], [9.009, 0.286, 9.86], [2.43, 9.941, 7.387], [9.701, 4.572, 12.114], [5.894, 2.391, 19.78], [8.682, 8.647, 17.55], [9.694, 5.565, 20.852], [6.22, 9.054, 24.513], [8.375, 6.56, 16.533], [2.545, 9.367, 16.755], [2.722, 9.056, 24.515], [0.631, 3.333, 20.161], [7.202, 5.968, 14.771], [9.703, 9.633, 19.047], [9.987, 7.084, 15.56], [4.467, 6.651, 22.51], [0.892, 8.508, 18.926], [6.219, 0.159, 20.964], [4.465, 2.653, 24.087], [9.719, 6.615, 24.472], [0.969, 9.376, 22.701], [2.719, 3.802, 24.524], [3.65, 4.186, 17.556], [6.216, 1.36, 24.457], [8.467, 3.012, 19.236], [2.719, 10.491, 22.981], [0.961, 1.405, 22.502], [6.221, 10.491, 22.984], [4.465, 1.4, 22.501], [4.003, 7.307, 18.427], [9.72, 10.495, 22.987], [9.72, 9.058, 24.519], [9.45, 8.167, 20.477], [4.47, 9.374, 22.696], [7.969, 1.404, 22.505], [4.471, 7.907, 24.091], [1.066, 1.442, 20.297], [7.676, 1.495, 20.309], [0.966, 2.653, 24.092], [2.361, 4.168, 19.016], [6.214, 3.802, 24.514], [0.78, 7.092, 20.408], [7.857, 6.815, 20.43], [9.824, 4.439, 18.862], [7.972, 7.907, 24.092], [8.342, 6.011, 18.685], [6.217, 5.242, 22.99], [2.718, 5.242, 22.997], [4.443, 6.847, 20.379], [5.81, 9.874, 16.455], [0.97, 7.909, 24.096], [9.717, 1.362, 24.462], [9.096, 4.669, 16.805], [2.722, 7.893, 20.62], [2.941, 2.248, 19.488], [9.719, 5.245, 22.998], [7.972, 6.653, 22.509], [2.876, 8.926, 18.623], [9.695, 0.446, 20.782], [7.866, 0.186, 18.801], [7.97, 4.127, 22.704], [7.973, 9.376, 22.699], [0.865, 3.551, 17.666], [2.719, 6.614, 24.468], [4.428, 10.23, 18.855], [2.715, 1.36, 24.452], [0.968, 4.128, 22.709], [6.222, 6.611, 24.462], [6.631, 9.077, 17.974], [3.125, 5.256, 20.635], [4.464, 4.124, 22.699], [7.967, 2.656, 24.091], [9.716, 3.804, 24.524], [4.474, 1.065, 20.326], [2.618, 0.176, 20.892], [0.965, 6.656, 22.514], [6.844, 6.538, 12.101], [4.538, 7.935, 15.554], [6.13, 4.38, 18.241], [0.544, 0.596, 18.525], [5.54, 9.804, 9.933], [5.401, 4.76, 13.119], [6.523, 7.261, 17.066], [1.006, 5.034, 15.683], [7.77, 1.805, 12.055], [0.368, 9.292, 15.017], [0.99, 5.814, 18.9], [1.759, 2.26, 14.567], [9.104, 1.863, 16.701], [6.181, 5.563, 20.808], [2.991, 1.514, 16.765]]}, "structure_after_r2SCAN": {"cell_angstrom": [10.5, 10.5, 30.0], "elements": "Si O O Si O O Si O O O O O O O O O O O Si Si O Si O O O O Si Si O O Si O O Si Si O Si O Si Si O O O O Si Si O O O O O O O Si Si O O O Si Si Si O O Si O O O Si O O O Si O O O O Hf O O O O Hf O O O O Hf O O O O O O Hf O Hf O O Hf O O O O Hf Hf Hf Hf Hf O Hf Hf Hf Hf O Hf Hf Hf O Hf O O O O Hf O Hf O O O O O O O O O O Hf O O Hf O Hf O O O Ba Ba O Ba O O Ba Rb Ba O O Rb O Ba", "tags": "001001101000110110010000100110111011001001111000011011011100100101110101111211211112112222121222212212221121211121221122111221112212122211222112111111111111111", "positions_angstrom": [[9.808, 4.388, 6.272], [6.827, 3.411, 8.066], [10.061, 6.106, 12.193], [0.954, 9.727, 6.719], [6.502, 7.398, 5.723], [3.459, 8.534, 9.374], [3.038, 4.521, 9.48], [2.878, 5.903, 8.628], [9.936, 8.526, 10.847], [0.759, 0.532, 5.733], [5.803, 4.938, 6.275], [9.678, 7.114, 7.727], [5.202, 6.868, 9.991], [3.19, 9.75, 11.751], [9.866, 4.404, 7.886], [0.941, 0.114, 10.561], [0.256, 3.612, 12.775], [4.779, 7.23, 7.56], [6.358, 0.833, 6.707], [9.95, 10.161, 11.047], [8.28, 4.0, 5.877], [10.03, 7.358, 6.164], [0.396, 3.266, 5.779], [7.738, 0.859, 7.606], [6.49, 4.634, 10.269], [0.888, 8.255, 6.038], [6.811, 3.658, 6.469], [0.178, 7.115, 11.042], [2.101, 8.519, 13.795], [4.859, 0.7, 7.423], [0.047, 4.601, 9.343], [3.772, 6.898, 12.705], [6.348, 8.906, 19.163], [3.263, 0.778, 7.858], [5.868, 3.35, 9.402], [3.524, 4.885, 10.979], [3.914, 7.117, 8.903], [10.159, 9.804, 7.741], [6.848, 5.488, 13.255], [6.037, 6.415, 6.918], [4.265, 3.652, 8.884], [2.743, 4.294, 13.264], [5.962, 1.977, 10.183], [1.526, 3.892, 9.438], [3.872, 5.241, 12.508], [0.844, 1.93, 6.584], [7.196, 6.24, 8.077], [6.655, 10.052, 5.726], [10.175, 5.834, 5.597], [2.374, 1.939, 11.814], [0.208, 6.17, 9.727], [2.39, 1.992, 7.147], [1.71, 7.45, 11.36], [2.428, 0.534, 10.94], [7.415, 8.677, 6.12], [9.535, 10.652, 12.467], [9.547, 4.05, 10.526], [3.245, 0.837, 9.517], [9.21, 0.554, 8.253], [8.287, 7.394, 8.495], [1.768, 2.926, 13.029], [6.299, 2.237, 5.862], [8.869, 8.301, 5.476], [2.69, 8.206, 12.374], [10.222, 1.77, 7.784], [7.921, 7.223, 10.054], [8.135, 4.422, 12.855], [6.598, 6.235, 10.467], [7.6, 8.695, 7.763], [8.954, 0.265, 9.83], [2.43, 9.941, 7.387], [9.598, 4.536, 12.09], [5.956, 3.306, 19.065], [8.686, 9.514, 16.923], [9.736, 6.441, 20.138], [6.238, 9.925, 23.792], [8.35, 7.402, 15.969], [2.709, 10.299, 16.293], [2.739, 9.927, 23.794], [0.714, 4.213, 19.45], [7.019, 6.133, 14.683], [9.688, 10.505, 18.404], [9.787, 7.945, 14.832], [4.484, 7.522, 21.789], [0.905, 9.394, 18.241], [6.263, 1.075, 20.256], [4.482, 3.524, 23.365], [9.736, 7.486, 23.75], [0.986, 10.246, 21.98], [2.736, 4.673, 23.803], [3.785, 5.402, 16.846], [6.233, 2.231, 23.736], [8.546, 3.88, 18.537], [2.736, 11.362, 22.26], [0.978, 2.276, 21.78], [6.238, 11.362, 22.263], [4.482, 2.271, 21.78], [4.025, 8.39, 17.85], [9.737, 11.366, 22.266], [9.738, 9.929, 23.798], [9.472, 9.044, 19.819], [4.487, 10.244, 21.974], [7.986, 2.275, 21.784], [4.488, 8.778, 23.37], [1.098, 2.335, 19.551], [7.74, 2.394, 19.605], [0.983, 3.524, 23.37], [2.448, 5.045, 18.215], [6.231, 4.673, 23.793], [0.794, 7.949, 19.708], [7.857, 7.733, 19.739], [9.905, 5.319, 18.191], [7.989, 8.778, 23.371], [8.347, 6.865, 18.034], [6.234, 6.113, 22.269], [2.735, 6.113, 22.276], [4.45, 7.662, 19.691], [5.812, 10.844, 15.692], [0.987, 8.78, 23.375], [9.734, 2.234, 23.741], [9.248, 5.575, 16.195], [2.722, 8.755, 20.002], [3.027, 3.118, 18.691], [9.736, 6.116, 22.277], [7.989, 7.524, 21.788], [2.88, 9.988, 18.236], [9.708, 1.35, 20.081], [7.875, 1.094, 18.082], [7.987, 4.998, 21.983], [7.99, 10.247, 21.978], [0.971, 4.483, 16.952], [2.736, 7.485, 23.746], [4.634, 11.157, 18.17], [2.732, 2.231, 23.731], [0.985, 5.0, 21.988], [6.239, 7.482, 23.741], [6.587, 10.065, 17.302], [3.128, 6.12, 19.927], [4.481, 4.995, 21.978], [7.984, 3.527, 23.37], [9.733, 4.675, 23.802], [4.553, 2.018, 19.639], [2.67, 0.994, 20.067], [0.982, 7.527, 21.792], [6.788, 6.56, 12.049], [4.325, 8.427, 15.336], [6.275, 5.209, 17.476], [0.538, 1.448, 17.846], [5.567, 9.833, 9.943], [5.341, 4.744, 13.088], [6.528, 8.224, 16.405], [1.003, 6.106, 15.004], [7.229, 1.662, 12.67], [0.437, 10.143, 14.918], [1.048, 6.713, 18.185], [1.69, 2.119, 14.369], [9.558, 2.842, 15.856], [6.193, 6.45, 20.09], [3.752, 2.069, 16.0]]}, "run_times": ["melt and quench of 2 cells with the learned potential PET-MAD, 64 runs (159 atoms): 1,761 to 6,635 s each on 4 vCPUs (AMD EPYC, Intel Xeon).", "r²SCAN relaxation, 123 runs (159 atoms): 126 to 4,817 s each on 16 vCPUs (AMD EPYC, Intel Xeon).", "HSE06 single point, 4 runs (159 atoms): 655 to 1,001 s each on 16 vCPUs (Intel Xeon)."]}